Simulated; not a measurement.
{"formula": "CaY5Ru4", "space_group": "P4/mmm", "property": "relaxed structure and formation energy", "method": {"name": "r²SCAN", "program": "dft", "known_error": "On alloys and other crystals with few anions or none in our tests, it missed measured formation enthalpies by 0.05 eV per atom and volumes by 1.5% on average. Its competing phases and elements may have used any of our builds. Put on one zero, their energies agreed within 0.13 meV per atom in nine of ten, but about one magnetic run in fifty ended in another state."}, "notes": ["A learned potential took the relaxation's first steps, and DFT finished it. No distortion of lower symmetry was looked for, except any that an order of spins or orbitals brings, so the crystal may be unstable against one.", "The hull is built from a list of measured and predicted phases of these elements, in the same method. Most of those were relaxed by a learned potential and then loosely by DFT, which in a few left the potential's cell as it was.", "In our tests the cohesive energies of 22 transition metals missed by 0.4 eV per atom on average, and a compound carries its elements' errors in proportion.", "The states at the Fermi level are averaged over about 0.1 eV.", "A label such as Y1 counts that element's sites, in the structure's order.", "The formation energy is relative to fcc Ca, hcp Y (ferromagnetic in r²SCAN, unlike the real metal; the moments lower that metal by about 40 meV per Y atom) and hcp Ru.", "Our list of phases has no other structure of this formula, so none was compared."], "values": {"formation_energy_eV_per_atom": -0.267, "energy_above_hull_meV_per_atom": 28, "cohesive_energy_eV_per_atom": 5.05, "band_gap_eV": 0.0, "states_at_fermi_level_per_eV_per_atom": 0.56, "unenhanced_sommerfeld_coefficient_mJ_per_K2_per_mol_of_atoms": 1.31, "density_g_per_cm3": 6.43, "volume_Å3_per_atom": 22.96, "magnetic_order": "none", "dimensions_of_bonding": 3, "is_polar": false, "nearest_neighbours_Å": {"Y–Ru": 2.87, "Ca–Ca": 3.42}, "neighbours": {"Ca": "4 Ca at 3.42 Å and 8 Y at 3.94 Å [distorted cuboctahedron]", "Y1": "8 Ru at 2.95 Å and 6 Y (2 at 3.36 and 4 at 3.42 Å)", "Y2": "4 Ru at 2.87 Å, 5 Y (1 at 3.32 and 4 at 3.42 Å) and 4 Ca at 3.94 Å", "Y3": "8 Ru (4 at 2.94 and 4 at 3.01 Å) and 6 Y (1 at 3.32, 1 at 3.36 and 4 at 3.42 Å)", "Ru1": "8 Y (4 at 2.87 and 4 at 3.01 Å) and 5 Ru (4 at 3.42 and 1 at 3.45 Å)", "Ru2": "8 Y (4 at 2.94 and 4 at 2.95 Å) and 6 Ru (1 at 3.38, 4 at 3.42 and 1 at 3.45 Å)"}, "lowest_mixture_of_other_formulas": [{"formula": "Y3Ru2", "space_group": "I4/mmm", "share_of_atoms": 0.75, "formation_energy_eV_per_atom": -0.331, "structure_is_by_analogy": true}, {"formula": "YRu2", "space_group": "P6_3/mmc", "share_of_atoms": 0.15, "formation_energy_eV_per_atom": -0.314, "structure_is_from": "the Materials Project"}, {"formula": "Ca", "share_of_atoms": 0.1}], "energy_above_that_mixture_meV_per_atom": 28}, "structure": {"cell": {"a": 3.424, "c": 19.577}, "sites": [["Ca", "1a", 0, 0, 0], ["Y", "1d", 0.5, 0.5, 0.5], ["Y", "2h", 0.5, 0.5, 0.1591], ["Y", "2h", 0.5, 0.5, 0.3284], ["Ru", "2g", 0, 0, 0.2373], ["Ru", "2g", 0, 0, 0.4136]], "relaxed_in": "r²SCAN", "before_relaxation": {"source": "a calculated one from the Alexandria database", "space_group": "P4/mmm", "cell": {"a": 3.443, "c": 19.514}, "sites": [["Ca", "1a", 0, 0, 0], ["Y", "1d", 0.5, 0.5, 0.5], ["Y", "2h", 0.5, 0.5, 0.1554], ["Y", "2h", 0.5, 0.5, 0.3273], ["Ru", "2g", 0, 0, 0.2338], ["Ru", "2g", 0, 0, 0.4128]]}}, "notes_on_the_results": {"notes": ["No lower state came from starting with parallel or opposed spins."]}, "run_times": {"relaxation_and_ground_state": ["The learned potential PET-MAD, first guess at the structure, which DFT may not use (10 atoms): 20 s on 4 vCPUs (AMD EPYC).", "r²SCAN single point, 10 runs (10 atoms): from 12 s (144 k-points, light settings) to 47 s (144 k-points, spin-polarised, light settings) on 4 vCPUs (AMD EPYC), summing to 3.6 min.", "r²SCAN single point, 4 runs (20 atoms, spin-polarised, light settings): from 10 s (81 k-points) to 25 s (100 k-points) on 16 vCPUs (AMD EPYC), summing to 70 s.", "r²SCAN relaxation (10 atoms, 162 k-points, 4 steps): 26 s on 4 vCPUs (AMD EPYC).", "r²SCAN single point with band energies (10 atoms, 196 k-points, bands at 120 k-points): 15 s on 16 vCPUs (AMD EPYC).", "Together these used 40 vCPU-minutes."]}}